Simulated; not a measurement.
{"formula": "CaCuPuS3", "space_group": "Cmcm", "property": "electric field gradients and quadrupole couplings", "method": {"name": "r²SCAN", "program": "dft", "known_error": "In our tests on 74 crystals, none a known magnet or with a U, 83 quadrupole couplings lay typically 10% from the measured ones, but small ones can be far off, and in four salts with nearly degenerate d orbitals Fe's Mössbauer splittings were mostly 1.6 to 3 times too large."}, "notes": ["The gradients are for atoms at rest. Vzz is the tensor's principal value of largest size. A coupling is the size of eQVzz/h, for the isotope's tabulated quadrupole moment Q (Stone, IAEA, INDC(NDS)-0833, 2021). A site's number counts its element's sites in the structure's order.", "Spin–orbit coupling is left out, which can move the gradients at and beside Pu. In our tests it moved some heavy elements' by next to nothing, and Bi's in Bi₂Se₃ by over half.", "The gradients are those of the magnetic state, whose order, uneven filling of the orbitals or slight distortion can give a site a gradient or an asymmetry that the structure's symmetry forbids. Where it makes a site's atoms differ, the largest is given. An NQR line leaves out the hyperfine field of that order, which would split it.", "The remaining notes are on the crystal's structure and ground state.", "A partly filled 5f shell has several states in r²SCAN, and a calculation can end in one that is up to 0.1 eV per atom above the lowest, with another gap and another ranking of the magnetic orders.", "r²SCAN puts the filled 5f levels of plutonium too high and the empty ones too low, so the real gap may be much wider than r²SCAN's.", "The ground state's two gaps alone don't show whether spin–orbit coupling has inverted the bands.", "r²SCAN can choose the wrong magnetic order, or give one to a crystal that really has none."], "caution": "Some of these results are doubtful; see the notes after them.", "structure": {"cell": {"a": 3.885, "b": 12.551, "c": 10.568}, "sites": [["Ca", "4c", 0, 0.2457, 0.25], ["Cu", "4c", 0, 0.5236, 0.25], ["Pu", "4a", 0, 0, 0], ["S", "4c", 0, 0.9149, 0.25], ["S", "8f", 0, 0.3584, 0.5826]], "relaxed_in": "r²SCAN", "starting_structure": "a calculated one from the Alexandria database"}, "values": {"sites": {"Ca": {"Vzz_1e21_V_per_m2": -1.72, "asymmetry": 0.62, "isotope": "43Ca", "quadrupole_coupling_size_MHz": 1.7, "highest_NQR_line_MHz": 0.349}, "Cu": {"Vzz_1e21_V_per_m2": 1.03, "asymmetry": 0.91, "Vzz_axis": "along a", "isotope": "63Cu", "quadrupole_coupling_size_MHz": 5.49, "highest_NQR_line_MHz": 3.1}, "Pu": {"Vzz_1e21_V_per_m2": null}, "S1": {"Vzz_1e21_V_per_m2": 5.02, "asymmetry": 0.93, "isotope": "33S", "quadrupole_coupling_size_MHz": 8.43, "highest_NQR_line_MHz": 4.78}, "S2": {"Vzz_1e21_V_per_m2": 4.12, "asymmetry": 0.09, "isotope": "33S", "quadrupole_coupling_size_MHz": 6.91, "highest_NQR_line_MHz": 3.46}}}, "ground_state": {"method": "r²SCAN", "program": "dft", "energy_above_hull_meV_per_atom": 32, "magnetic_order": "ferromagnetic", "kind_of_order_is_decided_in_this_method": false}, "notes_on_the_results": {"notes": ["In 10²¹ V/m², Vzz comes out as +20.2 (asymmetry 0.03) at Pu. That isn't given as a value, since the f shell may be partly filled, and this calculation can't be relied on for which of its orbitals are filled.", "By Löwdin's projections, Cu's d orbitals hold 9.75 electrons, and dxy + dx²−y² − (dxz + dyz)/2 − dz² is −0.02, with z along the axis of Vzz. These counts move charge from anions to cations, so they compare only between sites with like neighbours, and to about 0.03 electron. A positive imbalance makes Vzz more positive, but uneven p orbitals, which aren't counted, often outweigh it.", "Where the asymmetry is near 1, Vzz's sign and axis say little.", "The remaining notes are on the crystal's structure and ground state.", "The ground state's moments on plutonium are the spins alone, without the orbital moments that spin–orbit coupling brings. The real moments on plutonium, and their order, may be quite different, or they may vanish.", "The magnetic order is undecided, since the lowest states are too close to rank with confidence."]}, "run_times": {"this_property": ["r²SCAN single point with electric field gradients, 3 runs (12 atoms, 180 k-points, spin-polarised): 59 s to 2.9 min each on 16 vCPUs (Intel Xeon), summing to 4.8 min.", "r²SCAN single point (12 atoms, 180 k-points, spin-polarised): 66 s on 16 vCPUs (Intel Xeon).", "Together these used 95 vCPU-minutes."]}}